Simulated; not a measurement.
{"reaction": "Mn(acac)2 + H2O → Mn(OH)(acac) + Hacac", "what": "Exchange of acac in bis(acetylacetonato)manganese with H2O, in the gas", "ligands": {"acac": "acetylacetonato", "OH": "hydroxo"}, "about": "Each species is calculated as one uncharged molecule in vacuum, in its lowest form found, whatever its form in a real solid, liquid or vapour. Molecules are chosen to fill series, and some have never been made.", "series": ["Exchange of acac in M(acac)2 with H2O, in the gas", "Exchange of X in MnX2 with H2O, in the gas"], "method": {"program": "The DFT code, in Gaussian basis sets, with all electrons and scalar relativity (X2C).", "structures": "Shapes, conformers and spins were searched with the learned potential OrbMol-v2. The lowest few of each spin were then relaxed in PBE0-D3(BJ), which also gave the harmonic vibrations. That used x2c-TZVPPall on C and H, and the energies' basis on other atoms.", "energies": "Single points on those structures, each with a search for lower electronic states, in x2c-TZVPPall (quadruple zeta from K on) with added diffuse functions, and with no counterpoise correction. Open shells are unrestricted, and so is a singlet where that lowers it. Each species has the spin that is lowest in ωB97M-V, which is the main method. ωB97M(2) is a double hybrid. Its second-order term can fail badly for a partly filled d shell, above all in the first row.", "thermal_terms": "An ideal gas at 1 bar, of rigid rotors with PBE0-D3(BJ)'s unscaled harmonic vibrations. The entropy of modes under about 100 cm⁻¹ is damped by Grimme's formula. Only one conformer counts, so entropies and free energies of floppy molecules are rough. All the methods share these terms, and the spin–orbit shift.", "charges_and_bond_orders": "Intrinsic charges and spin populations come from the DFT code's own form of intrinsic atomic orbitals, and bond orders are Wiberg–Mayer indices in similar orbitals.", "spin_orbit_coupling": "Only degenerate radicals' first-order lowering is counted, from their PBE0 orbitals, or for a free atom from the DFT code's built-in PBE atom."}, "check_against_measurements": "This reaction counts as unchecked, as the check had too few cases like it. On 30 measured exchange enthalpies (nearly all the mean, per ligand, of replacing all of a centre's halides, methyls or hydrides with HF or water), ωB97M-V is off by a mean of 5 kJ/mol (11%), and passes the marks that were set beforehand.", "check_of_the_search": "Of 139 random reactions that were searched again, with 2.5 times the effort and other random starts, 0 of 263 species and 2 of 32 saddles came out over 4 kJ/mol lower. The largest fall in a barrier was 41 kJ/mol (13%). The reaction enthalpies moved by a mean of 0.1 kJ/mol (0.04%). That leaves out 1 whose repeat hadn't ended.", "products_less_reactants": {"enthalpy_at_298_K_kJ_per_mol": {"ωB97M-V": 109.0, "PBE0-D3(BJ)": 102.2, "r²SCAN-D4": 100.0, "ωB97M(2)": 108.7}, "agreement": "The 4 values agree on its sign. They span 9 kJ/mol, or 8% of ωB97M-V's.", "its_parts_kJ_per_mol": {"ωB97M-V electronic energy": 109.7, "spin–orbit shift": 0.0, "PBE0-D3(BJ) zero-point energy": 3.8, "heating to 298 K": -4.6}, "PBE0-D3(BJ)_entropy_at_298_K_J_per_mol_K": 57, "ωB97M-V_Gibbs_energy_at_1_bar_kJ_per_mol": {"298 K": 92, "500 K": 79, "700 K": 66}, "D3(BJ)_dispersion's_part_of_PBE0's_value_kJ_per_mol": 7.0}, "barrier": {"path": "One step, in the reactant's spin, in which one molecule of the co-reactant binds to the centre, and passes a hydrogen to the leaving ligand's donor atom. No other mechanism was searched, and one may be faster. Any complex of the two reactants isn't calculated here. Where a Lewis acid meets a base such as NH3 or H2O, the barrier from their complex can be higher by 100 kJ/mol or more.", "no_result": "In 32 tries the learned potential OrbMol-v2 found no saddle point that joins these reactants and products. That doesn't show that there is none."}, "species": [{"species": "Mn(acac)2", "name": "bis(acetylacetonato)manganese", "formula": "C10H14MnO4", "spin": "sextet", "⟨S²⟩_in_ωB97M-V": 8.754, "spins_tried": ["doublet", "quartet", "sextet"], "starts_relaxed": {"by the learned potential": 46, "by DFT, until clearly higher": 4}, "in_PBE0-D3(BJ)": {"bonds_to_the_centre": [{"ligand": "acac", "count": 2, "binds": "by 2 of its 2 possible donor atoms", "distances_Å": {"Mn–O": [2.023, 2.023]}, "sum_of_those_bonds'_orders": 0.56, "ligand's_intrinsic_charge_e": -0.71}], "angles_degrees": {"O–Mn–O": [90, 120]}, "centre's_charge_e": {"intrinsic": 1.41, "Bader": 1.54}, "centre's_intrinsic_spin_population": 4.75, "dipole_moment_D": 0.0, "highest_filled_level_eV": -6.02, "orbital_gap_eV": 4.51, "zero_point_energy_kJ_per_mol": 590.6, "entropy_at_298_K_J_per_mol_K": 579, "strongest_harmonic_infrared_bands_[cm⁻¹,km/mol]": [[1448, 518], [1473, 155], [1506, 414], [1572, 897], [1644, 1305]], "atoms_Å": "Mn 0.000 0.000 0.000; C -3.044 2.944 0.808; C -2.348 1.792 0.148; O -1.219 1.486 0.631; C -2.974 1.149 -0.928; C -2.456 0.064 -1.646; C -3.260 -0.508 -2.776; O -1.343 -0.498 -1.428; H -3.181 2.716 1.867; H -4.009 3.168 0.358; H -2.402 3.826 0.753; H -3.941 1.524 -1.230; H -3.446 -1.566 -2.579; H -2.671 -0.453 -3.693; H -4.207 0.007 -2.921; C 2.045 -2.797 2.565; C 1.847 -1.720 1.540; O 0.645 -1.401 1.308; C 2.972 -1.155 0.926; C 2.953 -0.145 -0.044; C 4.256 0.350 -0.600; O 1.915 0.407 -0.510; H 1.509 -3.693 2.246; H 1.596 -2.476 3.508; H 3.094 -3.038 2.726; H 3.939 -1.531 1.228; H 5.117 -0.156 -0.170; H 4.254 0.211 -1.683; H 4.334 1.423 -0.416"}}, {"species": "H2O", "name": "water", "formula": "H2O", "smiles": "O", "spin": "singlet"}, {"species": "Mn(OH)(acac)", "name": "(acetylacetonato)(hydroxo)manganese", "formula": "C5H8MnO3", "spin": "sextet", "⟨S²⟩_in_ωB97M-V": 8.756, "spins_tried": ["doublet", "quartet", "sextet"], "starts_relaxed": {"by the learned potential": 46, "by DFT, until clearly higher": 3}, "in_PBE0-D3(BJ)": {"bonds_to_the_centre": [{"ligand": "OH", "count": 1, "distances_Å": {"Mn–O": 1.847}, "bond_order": 0.62, "relaxed_force_constant_N_per_m": 290, "ligand's_intrinsic_charge_e": -0.68}, {"ligand": "acac", "count": 1, "binds": "by 2 of its 2 possible donor atoms", "distances_Å": {"Mn–O": [2.009, 2.015]}, "sum_of_those_bonds'_orders": 0.56, "ligand's_intrinsic_charge_e": -0.7}], "angles_degrees": {"O–Mn–O": [89, 130, 141]}, "centre's_charge_e": {"intrinsic": 1.38, "Bader": 1.48}, "centre's_intrinsic_spin_population": 4.79, "dipole_moment_D": 4.11, "highest_filled_level_eV": -6.42, "orbital_gap_eV": 4.7, "zero_point_energy_kJ_per_mol": 328.3, "entropy_at_298_K_J_per_mol_K": 457, "strongest_harmonic_infrared_bands_[cm⁻¹,km/mol]": [[564, 184], [1442, 302], [1497, 134], [1575, 491], [1650, 541]], "atoms_Å": "Mn 0.000 0.000 0.000; O 0.519 -1.411 1.073; H 0.073 -2.254 1.107; C -2.697 1.663 -2.916; C -1.539 1.592 -1.968; O -1.407 0.493 -1.347; C -0.702 2.702 -1.827; C 0.408 2.770 -0.976; C 1.215 4.031 -0.927; O 0.805 1.834 -0.221; H -2.755 2.617 -3.437; H -2.613 0.854 -3.644; H -3.622 1.497 -2.360; H -0.930 3.576 -2.419; H 1.217 4.411 0.097; H 0.837 4.799 -1.598; H 2.251 3.801 -1.181"}}, {"species": "Hacac", "name": "acetylacetone (enol)", "formula": "C5H8O2", "smiles": "CC(=O)/C=C(/C)O", "spin": "singlet"}], "run_times": ["search over shapes, conformers and spins, with the learned potential OrbMol-v2, 4 runs (3 to 29 atoms): 13 to 269 s each on 4 vCPUs (AMD EPYC).", "PBE0-D3(BJ) relaxations and vibrations, in the DFT code (29 atoms): 1,609 s on 16 vCPUs (AMD EPYC).", "single points in four functionals, with PBE0's charges and bond orders, in the DFT code (29 atoms): 184 s on 16 vCPUs (AMD EPYC).", "PBE0-D3(BJ) relaxations and vibrations, in the DFT code, 2 runs (3 to 15 atoms): 7 to 47 s each on 4 vCPUs (AMD EPYC).", "single points in four functionals, with PBE0's charges and bond orders, in the DFT code, 2 runs (3 to 15 atoms): 13 to 66 s each on 4 vCPUs (AMD EPYC).", "PBE0-D3(BJ) relaxations and vibrations, in the DFT code (17 atoms): 837 s on 8 vCPUs (AMD EPYC).", "single points in four functionals, with PBE0's charges and bond orders, in the DFT code (17 atoms): 205 s on 8 vCPUs (AMD EPYC).", "search for the saddle point, with the learned potential OrbMol-v2 (32 atoms): 626 s on 4 vCPUs (Intel Xeon)."]}